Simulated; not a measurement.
{"formula": "Zr4MoRu3", "space_group": "P4/mmm", "property": "magnetic ground state among collinear orders", "method": {"name": "r²SCAN", "program": "dft", "known_error": "On metals with no moment on V to Ni or in an f shell in our tests, it told rightly whether a magnet has a net moment or is an antiferromagnet in 4 of 7, gave moments to 7 of 18 that have no magnetic order, and made weak magnets' moments several times too large. Its competing phases and elements may have used any of our builds. Put on one zero, their energies agreed within 0.13 meV per atom in nine of ten, but about one magnetic run in fifty ended in another state."}, "notes": ["The moments are spins alone, and a site's is that within a sphere whose radius is about 0.4 of its atom's shortest bond."], "caution": "Some of these results are doubtful; see the notes after them.", "structure": {"cell": {"a": 3.269, "c": 13.2}, "sites": [["Zr", "2g", 0, 0, 0.1276], ["Zr", "2g", 0, 0, 0.3757], ["Mo", "1c", 0.5, 0.5, 0], ["Ru", "1d", 0.5, 0.5, 0.5], ["Ru", "2h", 0.5, 0.5, 0.2556]], "relaxed_in": "r²SCAN", "starting_structure": "a calculated one from the Alexandria database"}, "values": {"magnetic_order": "antiferromagnetic", "kind_of_order_is_decided_in_this_method": false, "net_moment_μB_per_formula_unit": 0.0, "site_moments_μB": {"Mo": [0.13, -0.13]}, "list_of_orders": [{"order": "the ground state's order (spins opposed in half of the Mo–Mo pairs at 3.27 Å and all at 13.22 Å)", "energy_meV_per_magnetic_atom": -1.6}, {"order": "spins opposed in half of the Mo–Mo pairs at 3.27 Å and none at 13.22 Å", "energy_meV_per_magnetic_atom": -1.5}, {"order": "no moments", "energy_meV_per_magnetic_atom": 0.0}, {"order": "parallel spins", "energy_meV_per_magnetic_atom": 0}]}, "ground_state": {"method": "r²SCAN", "program": "dft", "energy_above_hull_meV_per_atom": 42}, "notes_on_the_results": {"notes": ["By their coarse meshes of k-points, the list's energies can be several meV off.", "The magnetic order is undecided, since the lowest states are too close to rank with confidence. The values are for one of them. Spins are opposed in half of the Mo–Mo pairs at 3.27 Å and in all at 4.62 Å. The spins form alternating (101) layers, 3.2 Å apart. Only some starts reach its moments, and DFT often gives such a metal moments that the real one lacks, so this one's may not be real.", "This is the lowest state found from seven collinear starts. The list's distances and energies, per Mo, are from rougher runs with fewer k-points, on the structure relaxed from parallel spins. With the two compared states relaxed and with the full k-points, this state lies 0.9 meV per Mo below the state without moments."]}}